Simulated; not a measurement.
{"formula": "BaIn2O4", "space_group": "P2_1/c", "property": "the gap and the moments in a hybrid functional", "method": {"name": "a hybrid functional, starting from the crystal as relaxed in r²SCAN", "program": "dft", "settings": {"hybrid": "r2SCAN0"}, "run_in": "r²SCAN0", "as_run": ["The DFT code calculated the crystal as relaxed in r²SCAN, with no atom moved, in r²SCAN0, which has 25% exact exchange at every range, with the rest of exchange and correlation from r²SCAN."], "in_general": "Bands and any moments are made self-consistent in the hybrid from the ground state's magnetic order, with atoms held and without spin–orbit coupling. The less a crystal screens, the more exact exchange it needs. In our tests against 125 nonmagnetic solids' measured gaps, HSE06 was mostly nearer where PBE0 gave under 5 eV, which averaged 0.5 too wide. PBE0 was nearer above. Beyond 6.5 eV both fell short. The DFT code gives the levels and the moments, and our own scripts find the band edges among them."}, "notes": ["The DFT code calculated the crystal as relaxed in r²SCAN, with no atom moved, in r²SCAN0, which has 25% exact exchange at every range, with the rest of exchange and correlation from r²SCAN."], "values": {"band_gap_by_r²SCAN0_in_eV": 3.77}, "structure": {"cell": {"a": 10.424, "b": 5.847, "c": 14.478, "beta": 110.06}, "sites": [["Ba", "4e", 0.0799, 0.2438, 0.4384], ["Ba", "4e", 0.2461, 0.7436, 0.3092], ["In", "4e", 0.0821, 0.2433, 0.1864], ["In", "4e", 0.2729, 0.7496, 0.5701], ["In", "4e", 0.3784, 0.2457, 0.6929], ["In", "4e", 0.4445, 0.2462, 0.4462], ["O", "4e", 0.0089, 0.0175, 0.2677], ["O", "4e", 0.0914, 0.6948, 0.4463], ["O", "4e", 0.1881, 0.0419, 0.6149], ["O", "4e", 0.2155, 0.5069, 0.6543], ["O", "4e", 0.2833, 0.2025, 0.8168], ["O", "4e", 0.367, 0.5755, 0.9803], ["O", "4e", 0.419, 0.0523, 0.065], ["O", "4e", 0.4614, 0.5958, 0.1917]], "relaxed_in": "r²SCAN", "starting_structure": "a calculated one from the Materials Project"}, "notes_on_the_results": {"notes": ["Band gap (r²SCAN0): 3.77 eV, direct, at Γ. r²SCAN's own gap is 1.86 eV, and direct."]}, "run_times": {"this_calculation": ["r²SCAN0 single point with band energies (56 atoms, 12 k-points, bands at 7 k-points): 89 s on 32 vCPUs (AMD EPYC)."]}}